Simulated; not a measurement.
{"material": "Ni₃B on AlN(0001)", "family": "contacts to nitride semiconductors", "design": {"semiconductor": "AlN", "face": "(0001)", "contact": "Ni3B"}, "name": "Ni₃B on AlN(0001)", "semiconductor": "AlN", "semiconductor_face": "(0001)", "contact": "Ni3B", "contact_structure": "relaxed from COD 8102955", "contact_space_group": "Pnma", "spin": "none, so any magnetic order is left out", "terminating_element": null, "segregated_element": null, "method": "Periodic cells of alternating semiconductor and contact, each with two interfaces and its own orientation of the contact, which takes the strain. The learned potential PET-MAD chose each cell's endings and arrangement. Our DFT code then relaxed all but the semiconductor's middle in r²SCAN (PAW, 480 eV). A barrier joins r²SCAN's Fermi level to the bulk's HSE06 band edges through the electrostatic potential in that middle, with spin–orbit coupling in the valence edge. It is the named face's, and the interface energy is the mean of that face's and the opposite one's. The interface energy is against the bulk semiconductor and the strained contact, whose strain energy is the learned potential's, at the chemical potentials given, which are in the middle of any range that is left free, and against the pure element for any added atoms. That with no reservoir has each cell at the potentials that favour it least, of those that the two crystals allow. A relaxation has settled once its forces are under 0.12 eV/Å and the next step promises under 0.03 eV, or once they are under 0.35 eV/Å and two steps have gained under 0.03 eV.", "check_against_measurements": {"summary": "This method failed its comparison with measurements on such contacts. Against published electron barriers of 13 contacts on GaN and AlN, it was 1.16 eV off (root mean square), though studies of n-type and p-type layers differ by more than that among themselves. Within one study, the difference between two contacts was 1.00 eV off, which is worse than the 0.42 eV of predicting none. AlGaN₂, BN, most compounds and interface energies are unchecked. That comparison came before the search was made to favour stoichiometric faces, and a rerun of most of its cases was still worse than predicting none. The calculated gaps of GaN and AlN are 3.15 and 5.61 eV, against a measured 3.43 (Liu et al., MRS Proceedings) and 6.02 (Physical Review B 82, 075208, 2010). So these values are this method's, and aren't known to be a real contact's.", "properties": {}}, "notes": ["on this polar face the barrier is rough, as the potential's slope in the semiconductor's middle is followed in a straight line to the face", "every interface is clean and at 0 K; the search lets the outer 3 to 4 Å of each crystal mix, which for a reactive metal can take up most or all of the contact, as that may be only 11 Å thick", "the search is short and can miss the lowest arrangement, and the barriers have no image lowering or band bending", "the k-mesh is shifted to leave out the zone's centre, so states at a band's very edge aren't sampled; a negative barrier means that the Fermi level lies in the band, and its size is rough", "VASP supplied the band edges' small steps from the k-mesh to the true extrema, and the spin–orbit shift", "in choosing the cells, any more or less N than a stoichiometric face has was priced at whichever end of the semiconductor's range of chemical potentials favours it least", "the search could add or remove outer atoms, so the element that meets the contact needn't be the one that usually ends this face"], "electron_barrier_eV": 2.92, "hole_barrier_eV": 2.69, "hse06_band_gap_eV": 5.61, "interface_energy_J_per_m2": 2.35, "interface_energy_with_no_reservoir_J_per_m2": 2.54, "values_are": "means over the cells", "cells_without_a_result": 0, "barrier_standard_error_eV": 0.19, "barrier_standard_error_is": "from the 0.27 eV by which such a contact's cells usually scatter", "chemical_potentials_against_the_elements_eV": {"Al": -1.63, "N": -1.63, "Ni": -0.16, "B": -0.48}, "cells": [{"contact_face": "(001)", "contact_strains_percent": [4.7, -5.3], "area_angstrom2": 33.4, "formula": "Al36B13N36Ni36", "electron_barrier_eV": 2.96, "hole_barrier_eV": 2.65, "interface_energy_J_per_m2": 2.21, "rough_electron_barrier_at_the_opposite_face_eV": 2.63, "k_mesh": [6, 4, 1], "largest_force_eV_per_angstrom": 0.038, "relaxation_settled": true, "thickest_mixed_layer_angstrom": 0.0, "contact_atoms": 49, "contact_atoms_over_3.6_angstrom_from_the_semiconductors": 33, "structure_from_the_learned_potential": {"lattice_angstrom": [[0.0, 5.38, 0.0], [-6.212, 0.0, 0.0], [-1.74, -1.426, 36.086]], "species": ["Ni", "Ni", "Ni", "B", "B", "Ni", "Ni", "Ni", "Ni", "Ni", "Ni", "B", "B", "N", "N", "N", "N", "Al", "Al", "Al", "Al", "N", "N", "N", "N", "Al", "Al", "Al", "Al", "N", "N", "N", "N", "Al", "Al", "Al", "Al", "N", "N", "N", "N", "Al", "Al", "Al", "Al", "N", "N", "N", "N", "Al", "Al", "Al", "Al", "N", "N", "N", "N", "Al", "Al", "Al", "Al", "N", "N", "N", "N", "Al", "Al", "Al", "Al", "N", "N", "N", "N", "Al", "Al", "Al", "Al", "N", "N", "N", "N", "Al", "Al", "Al", "Al", "Ni", "Ni", "Ni", "B", "Ni", "Ni", "Ni", "B", "B", "Ni", "Ni", "Ni", "Ni", "Ni", "Ni", "B", "B", "Ni", "Ni", "Ni", "Ni", "Ni", "Ni", "B", "B", "Ni", "Ni", "Ni", "Ni", "Ni", "Ni", "B", "B", "Ni", "Ni", "Ni"], "cartesian_positions_angstrom": [[-4.818, 2.937, -14.359], [-1.023, 2.969, -14.322], [-2.912, 1.365, -14.19], [-6.002, 4.533, -14.014], [-2.911, 3.23, -13.39], [-6.018, 1.074, -13.268], [-4.092, 4.883, -13.046], [-1.701, 4.928, -12.956], [-6.018, 3.532, -12.264], [-4.117, 2.082, -12.144], [-1.732, 2.046, -12.084], [-0.205, 0.081, -11.665], [-2.988, 0.385, -11.632], [-4.664, 2.682, -10.307], [-0.015, 0.012, -10.24], [-1.536, 2.669, -10.216], [-3.1, 0.013, -10.212], [-4.649, 4.447, -9.701], [-6.199, 1.834, -9.657], [-1.568, 4.432, -9.657], [-3.106, 1.84, -9.65], [-4.662, 4.478, -7.808], [-1.554, 4.48, -7.777], [-6.203, 1.79, -7.77], [-3.113, 1.797, -7.761], [-3.111, 0.0, -7.173], [-6.21, 5.377, -7.171], [-1.551, 2.683, -7.166], [-4.66, 2.692, -7.161], [-3.108, 5.377, -5.282], [-4.659, 2.692, -5.274], [0.001, -0.003, -5.282], [-1.552, 2.688, -5.276], [-4.659, 4.483, -4.672], [0.0, 1.792, -4.675], [-1.554, 4.482, -4.677], [-3.106, 1.792, -4.676], [-4.659, 4.483, -2.781], [0.0, 1.793, -2.781], [-1.553, 4.483, -2.781], [-3.106, 1.793, -2.781], [-3.106, 5.38, -2.193], [-4.659, 2.69, -2.193], [0.0, 0.0, -2.193], [-1.553, 2.69, -2.193], [-3.106, 5.38, -0.294], [-4.659, 2.69, -0.294], [0.0, 0.0, -0.294], [-1.553, 2.69, -0.294], [-4.659, 4.483, 0.294], [0.0, 1.793, 0.294], [-1.553, 4.483, 0.294], [-3.106, 1.793, 0.294], [-4.659, 4.483, 2.193], [0.0, 1.793, 2.193], [-1.553, 4.483, 2.193], [-3.106, 1.793, 2.193], [-3.106, 5.38, 2.781], [-4.659, 2.69, 2.781], [0.0, 0.0, 2.781], [-1.553, 2.69, 2.781], [-3.107, 5.38, 4.689], [-4.659, 2.69, 4.678], [0.001, 0.0, 4.69], [-1.553, 2.69, 4.691], [-4.659, 4.477, 5.264], [0.005, 1.796, 5.263], [-1.553, 4.486, 5.267], [-3.112, 1.796, 5.263], [-3.118, 1.8, 7.174], [-6.198, 1.8, 7.174], [-4.658, 4.47, 7.177], [-1.553, 4.489, 7.183], [-1.553, 2.681, 7.727], [-6.199, 0.008, 7.732], [-3.118, 0.008, 7.733], [-4.658, 2.691, 7.784], [-1.554, 2.67, 9.63], [-6.193, 0.02, 9.642], [-3.126, 0.02, 9.644], [-4.66, 2.686, 9.757], [-1.554, 4.478, 10.134], [-0.05, 1.786, 10.324], [-4.66, 4.524, 10.322], [-3.059, 1.787, 10.325], [-4.658, 2.713, 11.969], [-2.749, 4.118, 12.258], [-0.353, 4.127, 12.26], [-1.556, 0.221, 12.297], [-2.76, 1.564, 12.867], [-0.345, 1.56, 12.866], [-4.655, 5.226, 13.162], [-1.55, 3.062, 13.522], [-4.658, 1.761, 13.777], [-1.553, 5.001, 14.244], [-5.831, 3.342, 14.368], [-3.486, 3.343, 14.368], [-3.477, 0.81, 15.187], [-5.838, 0.809, 15.185], [-1.553, 2.361, 15.418], [-4.658, 4.557, 15.569], [-1.553, 0.47, 16.105], [-4.658, 2.678, 16.455], [-0.358, 4.262, 16.49], [-2.746, 4.259, 16.49], [-0.362, 1.509, 17.405], [-2.741, 1.508, 17.412], [-4.655, 5.34, 17.5], [-1.551, 3.13, 17.749], [-4.655, 1.833, 18.316], [-1.554, 5.009, 18.559], [-5.842, 3.448, 18.662], [-3.473, 3.447, 18.665], [-3.474, 0.742, 19.592], [-5.839, 0.743, 19.57], [-1.551, 2.32, 19.668], [-4.657, 4.511, 19.973], [-1.564, 0.434, 20.451], [-4.661, 2.628, 20.745], [-0.362, 4.207, 20.823], [-2.744, 4.183, 20.831]]}, "structure_relaxed_in_r2scan": {"lattice_angstrom": [[0.0, 5.38, 0.0], [-6.212, 0.0, 0.0], [-1.665, -1.519, 36.127]], "species": ["Ni", "Ni", "Ni", "B", "B", "Ni", "Ni", "Ni", "Ni", "Ni", "Ni", "B", "B", "N", "N", "N", "N", "Al", "Al", "Al", "Al", "N", "N", "N", "N", "Al", "Al", "Al", "Al", "N", "N", "N", "N", "Al", "Al", "Al", "Al", "N", "N", "N", "N", "Al", "Al", "Al", "Al", "N", "N", "N", "N", "Al", "Al", "Al", "Al", "N", "N", "N", "N", "Al", "Al", "Al", "Al", "N", "N", "N", "N", "Al", "Al", "Al", "Al", "N", "N", "N", "N", "Al", "Al", "Al", "Al", "N", "N", "N", "N", "Al", "Al", "Al", "Al", "Ni", "Ni", "Ni", "B", "Ni", "Ni", "Ni", "B", "B", "Ni", "Ni", "Ni", "Ni", "Ni", "Ni", "B", "B", "Ni", "Ni", "Ni", "Ni", "Ni", "Ni", "B", "B", "Ni", "Ni", "Ni", "Ni", "Ni", "Ni", "B", "B", "Ni", "Ni", "Ni"], "cartesian_positions_angstrom": [[-4.883, 2.982, -14.373], [-1.113, 3.013, -14.359], [-2.99, 1.42, -14.178], [-6.085, 4.576, -14.085], [-2.992, 3.301, -13.394], [-6.102, 1.13, -13.26], [-4.191, 4.954, -13.018], [-1.775, 4.986, -12.944], [-6.101, 3.557, -12.357], [-4.195, 2.146, -12.13], [-1.812, 2.124, -12.108], [-0.102, 0.012, -11.693], [-3.053, 0.411, -11.622], [-4.652, 2.674, -10.23], [-0.004, 0.013, -10.242], [-1.545, 2.667, -10.194], [-3.1, 0.023, -10.206], [-4.649, 4.446, -9.698], [-6.201, 1.83, -9.663], [-1.559, 4.438, -9.679], [-3.102, 1.842, -9.626], [-4.656, 4.481, -7.789], [-1.549, 4.481, -7.777], [-6.203, 1.785, -7.757], [-3.104, 1.792, -7.733], [-3.104, -0.003, -7.172], [-6.207, 5.377, -7.173], [-1.544, 2.686, -7.172], [-4.658, 2.69, -7.169], [-3.104, 5.375, -5.273], [-4.658, 2.692, -5.27], [0.004, -0.003, -5.274], [-1.548, 2.691, -5.271], [-4.657, 4.481, -4.677], [0.002, 1.792, -4.681], [-1.55, 4.481, -4.679], [-3.103, 1.792, -4.684], [-4.659, 4.483, -2.781], [0.0, 1.793, -2.781], [-1.553, 4.483, -2.781], [-3.106, 1.793, -2.781], [-3.106, 5.38, -2.193], [-4.659, 2.69, -2.193], [0.0, 0.0, -2.193], [-1.553, 2.69, -2.193], [-3.106, 5.38, -0.294], [-4.659, 2.69, -0.294], [0.0, 0.0, -0.294], [-1.553, 2.69, -0.294], [-4.659, 4.483, 0.294], [0.0, 1.793, 0.294], [-1.553, 4.483, 0.294], [-3.106, 1.793, 0.294], [-4.659, 4.483, 2.193], [0.0, 1.793, 2.193], [-1.553, 4.483, 2.193], [-3.106, 1.793, 2.193], [-3.106, 5.38, 2.781], [-4.659, 2.69, 2.781], [0.0, 0.0, 2.781], [-1.553, 2.69, 2.781], [-3.107, 5.381, 4.683], [-4.659, 2.692, 4.672], [0.001, 0.002, 4.683], [-1.553, 2.692, 4.683], [-4.659, 4.478, 5.273], [0.006, 1.797, 5.27], [-1.553, 4.486, 5.275], [-3.112, 1.797, 5.27], [-3.118, 1.8, 7.166], [-6.2, 1.8, 7.166], [-4.659, 4.471, 7.173], [-1.553, 4.489, 7.179], [-1.553, 2.68, 7.744], [-6.199, 0.01, 7.754], [-3.119, 0.01, 7.754], [-4.659, 2.69, 7.8], [-1.553, 2.673, 9.626], [-6.194, 0.027, 9.644], [-3.124, 0.027, 9.644], [-4.659, 2.69, 9.742], [-1.553, 4.475, 10.164], [-0.046, 1.794, 10.343], [-4.659, 4.526, 10.335], [-3.06, 1.794, 10.343], [-4.659, 2.709, 12.043], [-2.753, 4.116, 12.311], [-0.351, 4.12, 12.312], [-1.555, 0.221, 12.286], [-2.764, 1.539, 12.893], [-0.341, 1.536, 12.893], [-4.657, 5.214, 13.212], [-1.552, 3.056, 13.529], [-4.659, 1.759, 13.82], [-1.554, 5.01, 14.291], [-5.836, 3.321, 14.413], [-3.484, 3.321, 14.412], [-3.483, 0.793, 15.226], [-5.837, 0.792, 15.223], [-1.554, 2.324, 15.415], [-4.66, 4.529, 15.608], [-1.554, 0.446, 16.168], [-4.659, 2.659, 16.504], [-0.362, 4.233, 16.522], [-2.743, 4.23, 16.52], [-0.369, 1.522, 17.436], [-2.738, 1.522, 17.438], [-4.657, 5.327, 17.524], [-1.554, 3.129, 17.806], [-4.658, 1.828, 18.352], [-1.555, 5.017, 18.572], [-5.845, 3.44, 18.718], [-3.476, 3.44, 18.718], [-3.479, 0.733, 19.596], [-5.842, 0.735, 19.586], [-1.555, 2.333, 19.726], [-4.66, 4.514, 20.004], [-1.566, 0.428, 20.456], [-4.666, 2.622, 20.796], [-0.362, 4.226, 20.868], [-2.752, 4.206, 20.876]]}}, {"contact_face": "(010)", "contact_strains_percent": [4.7, -4.6], "area_angstrom2": 66.8, "formula": "Al72B30N72Ni76", "electron_barrier_eV": 2.88, "hole_barrier_eV": 2.73, "interface_energy_J_per_m2": 2.48, "rough_electron_barrier_at_the_opposite_face_eV": 2.34, "k_mesh": [6, 2, 1], "largest_force_eV_per_angstrom": 0.034, "relaxation_settled": true, "thickest_mixed_layer_angstrom": 0.0, "contact_atoms": 106, "contact_atoms_over_3.6_angstrom_from_the_semiconductors": 72, "structure_from_the_learned_potential": {"lattice_angstrom": [[0.0, 5.38, 0.0], [-12.424, 0.0, 0.0], [1.266, 0.94, 37.332]], "species": ["B", "B", "Ni", "B", "Ni", "Ni", "Ni", "Ni", "B", "Ni", "B", "B", "Ni", "Ni", "Ni", "Ni", "Ni", "Ni", "Ni", "Ni", "Ni", "Ni", "Ni", "Ni", "B", "Ni", "Ni", "Ni", "Ni", "B", "B", "B", "B", "B", "N", "N", "N", "N", "N", "N", "N", "N", "Al", "Al", "Al", "Al", "Al", "Al", "Al", "Al", "N", "N", "N", "N", "N", "N", "N", "N", "Al", "Al", "Al", "Al", "Al", "Al", "Al", "Al", "N", "N", "N", "N", "N", "N", "N", "N", "Al", "Al", "Al", "Al", "Al", "Al", "Al", "Al", "N", "N", "N", "N", "N", "N", "N", "N", "Al", "Al", "Al", "Al", "Al", "Al", "Al", "Al", "N", "N", "N", "N", "N", "N", "N", "N", "Al", "Al", "Al", "Al", "Al", "Al", "Al", "Al", "N", "N", "N", "N", "N", "N", "N", "N", "Al", "Al", "Al", "Al", "Al", "Al", "Al", "Al", "N", "N", "N", "N", "N", "N", "N", "N", "Al", "Al", "Al", "Al", "Al", "Al", "Al", "Al", "N", "N", "N", "N", "N", "N", "N", "N", "Al", "Al", "Al", "Al", "Al", "Al", "Al", "Al", "N", "N", "N", "N", "N", "N", "N", "N", "Al", "Al", "Al", "Al", "Al", "Al", "Al", "Al", "Ni", "Ni", "Ni", "Ni", "Ni", "Ni", "B", "B", "B", "B", "B", "B", "Ni", "Ni", "Ni", "Ni", "Ni", "Ni", "Ni", "Ni", "Ni", "Ni", "Ni", "Ni", "Ni", "Ni", "Ni", "Ni", "B", "B", "B", "B", "Ni", "Ni", "B", "B", "Ni", "Ni", "Ni", "Ni", "Ni", "Ni", "Ni", "Ni", "Ni", "Ni", "Ni", "Ni", "Ni", "Ni", "Ni", "Ni", "Ni", "Ni", "B", "B", "B", "B", "B", "B", "Ni", "Ni", "Ni", "Ni", "Ni", "Ni", "Ni", "Ni", "Ni", "Ni", "Ni", "Ni"], "cartesian_positions_angstrom": [[-10.018, 4.313, -15.316], [-3.37, 1.664, -15.276], [-12.42, 5.136, -15.3], [-11.559, 1.637, -15.285], [-0.977, 2.531, -15.226], [-4.131, 5.128, -15.153], [-9.234, 2.427, -15.175], [-8.194, 5.092, -15.133], [-1.904, 4.402, -15.165], [-5.188, 2.429, -15.088], [-7.381, 1.638, -15.069], [-6.0, 4.314, -15.069], [-11.252, 3.269, -14.105], [-10.375, 0.468, -14.072], [-2.205, 0.741, -14.007], [-2.993, 3.166, -13.942], [-6.318, 0.452, -13.769], [-7.093, 3.139, -13.718], [-12.419, 1.215, -13.324], [-0.999, 4.211, -13.218], [-8.429, 1.225, -13.076], [-4.926, 4.049, -13.026], [-9.108, 4.067, -13.002], [-4.36, 1.354, -12.948], [-12.255, 2.905, -12.434], [-11.349, 4.761, -12.142], [-10.42, 2.213, -12.035], [-1.69, 2.173, -11.981], [-2.788, 5.229, -11.929], [-5.725, 0.048, -11.861], [-8.148, 2.707, -11.831], [-9.49, 0.196, -11.717], [-0.766, 0.226, -11.706], [-4.546, 2.754, -11.669], [-6.153, 0.032, -10.446], [-7.763, 2.717, -10.397], [-0.059, 5.378, -10.356], [-4.649, 2.699, -10.24], [-9.303, 0.034, -10.241], [-10.861, 2.659, -10.143], [-1.573, 2.652, -10.103], [-3.111, 5.353, -10.06], [-7.732, 4.513, -9.776], [-6.224, 1.803, -9.74], [-10.883, 4.453, -9.686], [-0.004, 1.803, -9.643], [-4.64, 4.496, -9.636], [-9.322, 1.822, -9.634], [-1.584, 4.422, -9.612], [-3.083, 1.751, -9.594], [-7.746, 4.488, -7.875], [-6.225, 1.79, -7.857], [-10.874, 4.499, -7.8], [-4.695, 4.473, -7.766], [-9.285, 1.801, -7.767], [-12.415, 1.77, -7.748], [-1.534, 4.475, -7.726], [-3.134, 1.795, -7.716], [-9.309, -0.001, -7.193], [-7.752, 2.705, -7.184], [-10.868, 2.691, -7.181], [-6.225, 0.007, -7.176], [-3.109, 5.368, -7.161], [-1.55, 2.675, -7.152], [-4.678, 2.684, -7.154], [-12.418, 5.375, -7.135], [-9.308, -0.003, -5.3], [-10.863, 2.692, -5.286], [-6.223, 5.388, -5.293], [-7.756, 2.7, -5.298], [-3.114, 5.369, -5.271], [-4.676, 2.688, -5.274], [0.008, -0.006, -5.257], [-1.552, 2.681, -5.264], [-10.864, 4.481, -4.672], [0.004, 1.792, -4.671], [-7.766, 4.486, -4.671], [-9.314, 1.794, -4.685], [-4.665, 4.483, -4.674], [-6.217, 1.796, -4.666], [-1.554, 4.476, -4.671], [-3.109, 1.788, -4.676], [-10.871, 4.483, -2.781], [0.0, 1.793, -2.781], [-7.765, 4.483, -2.781], [-9.318, 1.793, -2.781], [-4.659, 4.483, -2.781], [-6.212, 1.793, -2.781], [-1.553, 4.483, -2.781], [-3.106, 1.793, -2.781], [-9.318, 0.0, -2.193], [-10.871, 2.69, -2.193], [-6.212, 5.38, -2.193], [-7.765, 2.69, -2.193], [-3.106, 5.38, -2.193], [-4.659, 2.69, -2.193], [0.0, 0.0, -2.193], [-1.553, 2.69, -2.193], [-9.318, 0.0, -0.294], [-10.871, 2.69, -0.294], [-6.212, 5.38, -0.294], [-7.765, 2.69, -0.294], [-3.106, 5.38, -0.294], [-4.659, 2.69, -0.294], [0.0, 0.0, -0.294], [-1.553, 2.69, -0.294], [-10.871, 4.483, 0.294], [0.0, 1.793, 0.294], [-7.765, 4.483, 0.294], [-9.318, 1.793, 0.294], [-4.659, 4.483, 0.294], [-6.212, 1.793, 0.294], [-1.553, 4.483, 0.294], [-3.106, 1.793, 0.294], [-10.871, 4.483, 2.193], [0.0, 1.793, 2.193], [-7.765, 4.483, 2.193], [-9.318, 1.793, 2.193], [-4.659, 4.483, 2.193], [-6.212, 1.793, 2.193], [-1.553, 4.483, 2.193], [-3.106, 1.793, 2.193], [-9.318, 0.0, 2.781], [-10.871, 2.69, 2.781], [-6.212, 5.38, 2.781], [-7.765, 2.69, 2.781], [-3.106, 5.38, 2.781], [-4.659, 2.69, 2.781], [0.0, 0.0, 2.781], [-1.553, 2.69, 2.781], [-9.314, -0.002, 4.682], [-10.871, 2.687, 4.681], [-6.209, 5.384, 4.694], [-7.76, 2.69, 4.693], [-3.112, 5.38, 4.693], [-4.662, 2.694, 4.694], [-0.0, -0.003, 4.681], [-1.557, 2.688, 4.682], [-10.869, 4.481, 5.256], [-0.002, 1.791, 5.256], [-7.761, 4.487, 5.265], [-9.318, 1.792, 5.258], [-4.663, 4.485, 5.278], [-6.208, 1.795, 5.278], [-1.554, 4.482, 5.258], [-3.11, 1.797, 5.265], [-10.864, 4.476, 7.159], [-0.006, 1.786, 7.158], [-1.554, 4.48, 7.162], [-9.315, 1.79, 7.162], [-7.755, 4.492, 7.178], [-3.115, 1.801, 7.178], [-4.667, 4.489, 7.212], [-6.202, 1.799, 7.212], [-10.876, 2.681, 7.728], [-12.418, 5.371, 7.729], [-9.318, 5.378, 7.738], [-3.093, 0.009, 7.739], [-1.552, 2.688, 7.739], [-7.777, 2.699, 7.739], [-6.222, 0.008, 7.774], [-4.648, 2.697, 7.774], [-12.408, 5.35, 9.633], [-10.887, 2.661, 9.633], [-9.307, 5.368, 9.651], [-3.09, 0.01, 9.647], [-1.566, 2.678, 9.651], [-7.781, 2.701, 9.646], [-6.243, 0.028, 9.756], [-4.631, 2.717, 9.757], [-10.864, 4.448, 10.243], [-0.009, 1.758, 10.244], [-1.529, 4.476, 10.256], [-9.344, 1.787, 10.255], [-4.622, 4.543, 10.25], [-6.252, 1.854, 10.256], [-7.812, 4.46, 10.349], [-3.06, 1.769, 10.348], [-5.011, 2.851, 12.091], [-5.847, 0.157, 12.093], [-10.302, 0.404, 12.361], [-0.56, 3.096, 12.363], [-9.065, 3.165, 12.406], [-1.797, 0.478, 12.407], [-6.782, 3.757, 12.456], [-4.077, 1.072, 12.458], [-2.267, 4.011, 12.527], [-8.593, 1.316, 12.527], [-12.352, 1.235, 12.558], [-10.937, 3.924, 12.557], [-2.892, 2.354, 13.288], [-7.967, 5.039, 13.288], [-7.025, 2.075, 13.348], [-3.834, 4.77, 13.354], [-11.107, 2.309, 13.599], [-12.177, 5.001, 13.6], [-5.919, 4.078, 14.269], [-4.937, 1.396, 14.269], [-10.014, 4.289, 14.421], [-0.848, 1.602, 14.424], [-1.766, 4.147, 14.458], [-9.094, 1.454, 14.456], [-8.002, 3.38, 15.527], [-2.856, 0.693, 15.531], [-6.941, 0.645, 15.509], [-3.912, 3.339, 15.516], [-4.702, 5.232, 15.527], [-6.157, 2.54, 15.53], [-0.58, 5.324, 15.614], [-10.285, 2.631, 15.61], [-11.147, 0.747, 15.633], [-12.139, 3.438, 15.634], [-8.776, 5.275, 15.657], [-2.08, 2.589, 15.665], [-4.992, 1.448, 16.765], [-9.128, 1.505, 16.853], [-0.877, 1.502, 16.854], [-5.857, 4.136, 16.767], [-9.985, 4.19, 16.847], [-1.733, 4.198, 16.861], [-7.894, 4.968, 17.618], [-12.077, 4.977, 17.646], [-3.816, 4.935, 17.623], [-7.036, 2.235, 17.609], [-11.213, 2.284, 17.648], [-2.96, 2.28, 17.632], [-4.927, 3.034, 18.871], [-9.005, 3.065, 18.848], [-0.794, 3.082, 18.874], [-5.916, 0.341, 18.869], [-10.076, 0.391, 18.859], [-1.852, 0.384, 18.879], [-6.761, 3.822, 18.846], [-10.873, 3.878, 18.852], [-2.651, 3.86, 18.875], [-8.208, 1.16, 18.861], [-12.417, 1.187, 18.866], [-4.082, 1.137, 18.872], [-7.884, 4.953, 20.086], [-12.091, 4.959, 20.064], [-3.827, 4.935, 20.118], [-7.02, 2.243, 20.095], [-11.209, 2.282, 20.074], [-2.958, 2.289, 20.113], [-4.986, 1.465, 21.0], [-9.101, 1.493, 20.856], [-0.868, 1.504, 20.891], [-5.855, 4.141, 20.997], [-9.979, 4.175, 20.836], [-1.745, 4.21, 20.918]]}, "structure_relaxed_in_r2scan": {"lattice_angstrom": [[0.0, 5.38, 0.0], [-12.424, 0.0, 0.0], [1.294, 0.932, 37.354]], "species": ["B", "B", "Ni", "B", "Ni", "Ni", "Ni", "Ni", "B", "Ni", "B", "B", "Ni", "Ni", "Ni", "Ni", "Ni", "Ni", "Ni", "Ni", "Ni", "Ni", "Ni", "Ni", "B", "Ni", "Ni", "Ni", "Ni", "B", "B", "B", "B", "B", "N", "N", "N", "N", "N", "N", "N", "N", "Al", "Al", "Al", "Al", "Al", "Al", "Al", "Al", "N", "N", "N", "N", "N", "N", "N", "N", "Al", "Al", "Al", "Al", "Al", "Al", "Al", "Al", "N", "N", "N", "N", "N", "N", "N", "N", "Al", "Al", "Al", "Al", "Al", "Al", "Al", "Al", "N", "N", "N", "N", "N", "N", "N", "N", "Al", "Al", "Al", "Al", "Al", "Al", "Al", "Al", "N", "N", "N", "N", "N", "N", "N", "N", "Al", "Al", "Al", "Al", "Al", "Al", "Al", "Al", "N", "N", "N", "N", "N", "N", "N", "N", "Al", "Al", "Al", "Al", "Al", "Al", "Al", "Al", "N", "N", "N", "N", "N", "N", "N", "N", "Al", "Al", "Al", "Al", "Al", "Al", "Al", "Al", "N", "N", "N", "N", "N", "N", "N", "N", "Al", "Al", "Al", "Al", "Al", "Al", "Al", "Al", "N", "N", "N", "N", "N", "N", "N", "N", "Al", "Al", "Al", "Al", "Al", "Al", "Al", "Al", "Ni", "Ni", "Ni", "Ni", "Ni", "Ni", "B", "B", "B", "B", "B", "B", "Ni", "Ni", "Ni", "Ni", "Ni", "Ni", "Ni", "Ni", "Ni", "Ni", "Ni", "Ni", "Ni", "Ni", "Ni", "Ni", "B", "B", "B", "B", "Ni", "Ni", "B", "B", "Ni", "Ni", "Ni", "Ni", "Ni", "Ni", "Ni", "Ni", "Ni", "Ni", "Ni", "Ni", "Ni", "Ni", "Ni", "Ni", "Ni", "Ni", "B", "B", "B", "B", "B", "B", "Ni", "Ni", "Ni", "Ni", "Ni", "Ni", "Ni", "Ni", "Ni", "Ni", "Ni", "Ni"], "cartesian_positions_angstrom": [[-10.056, 4.328, -15.289], [-3.382, 1.69, -15.248], [-12.446, 5.138, -15.284], [-11.594, 1.645, -15.266], [-1.015, 2.518, -15.207], [-4.166, 5.145, -15.149], [-9.262, 2.43, -15.171], [-8.228, 5.11, -15.104], [-1.929, 4.41, -15.142], [-5.208, 2.438, -15.064], [-7.402, 1.655, -15.039], [-6.027, 4.332, -15.054], [-11.277, 3.251, -14.089], [-10.396, 0.492, -14.058], [-2.235, 0.724, -14.0], [-3.012, 3.188, -13.912], [-6.351, 0.467, -13.732], [-7.1, 3.158, -13.688], [-12.458, 1.219, -13.284], [-1.016, 4.222, -13.198], [-8.467, 1.254, -13.04], [-4.944, 4.072, -13.004], [-9.131, 4.07, -12.982], [-4.373, 1.367, -12.921], [-12.31, 2.906, -12.41], [-11.349, 4.767, -12.18], [-10.477, 2.25, -12.01], [-1.765, 2.191, -11.977], [-2.816, 5.189, -11.922], [-5.741, 0.041, -11.845], [-8.168, 2.732, -11.813], [-9.517, 0.177, -11.688], [-0.772, 0.206, -11.68], [-4.462, 2.79, -11.663], [-6.151, 0.039, -10.42], [-7.77, 2.731, -10.376], [-0.083, 5.377, -10.314], [-4.634, 2.712, -10.226], [-9.3, 0.04, -10.214], [-10.856, 2.652, -10.083], [-1.572, 2.649, -10.07], [-3.105, 5.357, -10.03], [-7.731, 4.522, -9.767], [-6.215, 1.82, -9.754], [-10.89, 4.456, -9.694], [-0.007, 1.8, -9.634], [-4.639, 4.504, -9.638], [-9.312, 1.826, -9.624], [-1.587, 4.419, -9.597], [-3.083, 1.752, -9.586], [-7.744, 4.49, -7.851], [-6.222, 1.794, -7.848], [-10.873, 4.502, -7.784], [-4.695, 4.476, -7.749], [-9.276, 1.801, -7.744], [-12.417, 1.768, -7.722], [-1.535, 4.472, -7.698], [-3.134, 1.794, -7.695], [-9.308, -0.0, -7.195], [-7.745, 2.708, -7.184], [-10.866, 2.691, -7.193], [-6.223, 0.013, -7.18], [-3.11, 5.367, -7.166], [-1.55, 2.672, -7.151], [-4.678, 2.686, -7.158], [-12.417, 5.374, -7.133], [-9.308, -0.003, -5.291], [-10.861, 2.692, -5.282], [-6.222, 5.392, -5.285], [-7.753, 2.702, -5.288], [-3.113, 5.369, -5.263], [-4.675, 2.69, -5.266], [0.01, -0.006, -5.246], [-1.552, 2.68, -5.252], [-10.863, 4.479, -4.677], [0.006, 1.793, -4.678], [-7.764, 4.488, -4.676], [-9.313, 1.796, -4.693], [-4.665, 4.485, -4.679], [-6.216, 1.798, -4.67], [-1.553, 4.477, -4.677], [-3.109, 1.788, -4.682], [-10.871, 4.483, -2.781], [0.0, 1.793, -2.781], [-7.765, 4.483, -2.781], [-9.318, 1.793, -2.781], [-4.659, 4.483, -2.781], [-6.212, 1.793, -2.781], [-1.553, 4.483, -2.781], [-3.106, 1.793, -2.781], [-9.318, 0.0, -2.193], [-10.871, 2.69, -2.193], [-6.212, 5.38, -2.193], [-7.765, 2.69, -2.193], [-3.106, 5.38, -2.193], [-4.659, 2.69, -2.193], [0.0, 0.0, -2.193], [-1.553, 2.69, -2.193], [-9.318, 0.0, -0.294], [-10.871, 2.69, -0.294], [-6.212, 5.38, -0.294], [-7.765, 2.69, -0.294], [-3.106, 5.38, -0.294], [-4.659, 2.69, -0.294], [0.0, 0.0, -0.294], [-1.553, 2.69, -0.294], [-10.871, 4.483, 0.294], [0.0, 1.793, 0.294], [-7.765, 4.483, 0.294], [-9.318, 1.793, 0.294], [-4.659, 4.483, 0.294], [-6.212, 1.793, 0.294], [-1.553, 4.483, 0.294], [-3.106, 1.793, 0.294], [-10.871, 4.483, 2.193], [0.0, 1.793, 2.193], [-7.765, 4.483, 2.193], [-9.318, 1.793, 2.193], [-4.659, 4.483, 2.193], [-6.212, 1.793, 2.193], [-1.553, 4.483, 2.193], [-3.106, 1.793, 2.193], [-9.318, 0.0, 2.781], [-10.871, 2.69, 2.781], [-6.212, 5.38, 2.781], [-7.765, 2.69, 2.781], [-3.106, 5.38, 2.781], [-4.659, 2.69, 2.781], [0.0, 0.0, 2.781], [-1.553, 2.69, 2.781], [-9.317, -0.003, 4.677], [-10.871, 2.686, 4.678], [-6.212, 5.381, 4.68], [-7.763, 2.687, 4.681], [-3.108, 5.377, 4.681], [-4.659, 2.691, 4.68], [0.0, -0.004, 4.678], [-1.554, 2.687, 4.677], [-10.869, 4.479, 5.271], [-0.002, 1.789, 5.271], [-7.764, 4.482, 5.27], [-9.318, 1.79, 5.27], [-4.662, 4.482, 5.275], [-6.209, 1.793, 5.275], [-1.553, 4.48, 5.27], [-3.107, 1.792, 5.27], [-10.866, 4.474, 7.167], [-0.005, 1.784, 7.167], [-1.556, 4.476, 7.166], [-9.315, 1.787, 7.166], [-7.76, 4.481, 7.167], [-3.112, 1.791, 7.168], [-4.668, 4.483, 7.18], [-6.202, 1.794, 7.18], [-10.873, 2.678, 7.759], [-12.421, 5.368, 7.759], [-9.313, 5.372, 7.761], [-3.106, -0.002, 7.757], [-1.558, 2.683, 7.762], [-7.764, 2.688, 7.757], [-6.221, 0.004, 7.772], [-4.65, 2.694, 7.773], [-12.417, 5.35, 9.651], [-10.878, 2.66, 9.651], [-9.297, 5.36, 9.659], [-3.116, -0.011, 9.649], [-1.574, 2.671, 9.66], [-7.755, 2.68, 9.649], [-6.242, 0.019, 9.694], [-4.63, 2.708, 9.697], [-10.862, 4.452, 10.278], [-0.01, 1.763, 10.278], [-1.549, 4.472, 10.277], [-9.322, 1.781, 10.276], [-4.662, 4.522, 10.284], [-6.21, 1.83, 10.286], [-7.781, 4.449, 10.335], [-3.089, 1.758, 10.335], [-5.019, 2.894, 12.236], [-5.839, 0.204, 12.242], [-10.315, 0.401, 12.4], [-0.548, 3.092, 12.402], [-9.051, 3.207, 12.411], [-1.815, 0.522, 12.412], [-6.788, 3.792, 12.485], [-4.068, 1.103, 12.486], [-2.249, 4.035, 12.561], [-8.612, 1.341, 12.555], [-12.357, 1.237, 12.578], [-10.934, 3.926, 12.576], [-2.877, 2.376, 13.356], [-7.985, 5.061, 13.352], [-7.042, 2.101, 13.391], [-3.819, 4.794, 13.398], [-11.084, 2.304, 13.614], [-12.205, 4.995, 13.614], [-5.929, 4.094, 14.326], [-4.929, 1.412, 14.326], [-10.049, 4.283, 14.46], [-0.816, 1.595, 14.465], [-1.774, 4.158, 14.495], [-9.088, 1.466, 14.489], [-8.011, 3.381, 15.567], [-2.849, 0.694, 15.576], [-6.946, 0.65, 15.543], [-3.91, 3.343, 15.549], [-4.705, 5.242, 15.579], [-6.154, 2.55, 15.582], [-0.589, 5.33, 15.66], [-10.276, 2.636, 15.654], [-11.146, 0.744, 15.657], [-12.141, 3.436, 15.657], [-8.787, 5.277, 15.687], [-2.071, 2.592, 15.695], [-5.002, 1.457, 16.814], [-9.138, 1.5, 16.89], [-0.885, 1.513, 16.898], [-5.851, 4.145, 16.816], [-9.98, 4.199, 16.889], [-1.724, 4.192, 16.9], [-7.888, 4.987, 17.66], [-12.075, 4.997, 17.683], [-3.807, 4.956, 17.664], [-7.048, 2.256, 17.65], [-11.217, 2.304, 17.685], [-2.969, 2.299, 17.673], [-4.929, 3.062, 18.921], [-9.012, 3.083, 18.891], [-0.797, 3.096, 18.918], [-5.914, 0.37, 18.918], [-10.076, 0.406, 18.897], [-1.849, 0.404, 18.917], [-6.765, 3.841, 18.888], [-10.882, 3.892, 18.891], [-2.654, 3.876, 18.921], [-8.204, 1.175, 18.907], [-12.409, 1.201, 18.906], [-4.075, 1.158, 18.919], [-7.876, 4.967, 20.132], [-12.09, 4.97, 20.102], [-3.826, 4.957, 20.163], [-7.023, 2.265, 20.137], [-11.212, 2.299, 20.11], [-2.961, 2.309, 20.156], [-4.993, 1.478, 21.053], [-9.109, 1.49, 20.894], [-0.872, 1.502, 20.929], [-5.847, 4.148, 21.05], [-9.976, 4.185, 20.88], [-1.744, 4.22, 20.964]]}}], "notes_on_the_results": {"notes": ["the search could add or remove atoms at the chemical potentials given, as if from a reservoir, and the interface energy includes what that gained; had the two crystals been their only source, with pure elements left over, the same cells would give 2.54 J/m², or less if those elements reacted in turn"]}, "run_times": ["structure search with the learned potential PET-MAD, 2 runs (121 to 250 atoms): 604 to 1,268 s each on 16 vCPUs (Intel Xeon).", "r²SCAN relaxation in our DFT code, 2 runs (121 to 250 atoms): 190 to 594 s each on 16 vCPUs (AMD EPYC, Intel Xeon).", "r²SCAN single point in our DFT code (121 atoms): 559 s on 16 vCPUs (AMD EPYC).", "r²SCAN single point in our DFT code (250 atoms): 242 s on 16 vCPUs (AMD EPYC)."]}